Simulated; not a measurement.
{"formula": "WRu3", "space_group": "Pmmn", "property": "electric field gradients and quadrupole couplings", "method": {"name": "r²SCAN", "program": "dft", "known_error": "In our tests on 74 crystals, 83 quadrupole couplings of various elements lay typically 10% from the measured ones, and within 25% four times in five, though small ones can be far off."}, "notes": ["The gradients are for atoms at rest. Vzz is the tensor's principal value of largest size. A coupling is the size of eQVzz/h, for the isotope's tabulated quadrupole moment Q (Stone, IAEA, INDC(NDS)-0833, 2021). A site's number counts its element's sites in the structure's order.", "Spin–orbit coupling is left out, which can move the gradients at and beside W. In our tests it moved some heavy elements' by next to nothing, and Bi's in Bi₂Se₃ by over half.", "We haven't compared a gradient at W with measurement, so the known error doesn't cover it."], "caution": "Some of these results are doubtful; see the notes after them.", "values": {"sites": {"W": {"Vzz_1e21_V_per_m2": -5.67, "asymmetry": 0.86}, "Ru1": {"Vzz_1e21_V_per_m2": -3.91, "asymmetry": 0.62, "Vzz_axis": "along a", "isotope": "101Ru", "quadrupole_coupling_size_MHz": 43.5, "highest_NQR_line_MHz": 12.3}, "Ru2": {"Vzz_1e21_V_per_m2": 2.67, "asymmetry": 0.98, "isotope": "101Ru", "quadrupole_coupling_size_MHz": 29.7, "highest_NQR_line_MHz": 7.87}}}, "structure": {"origin_choice": 2, "cell": {"a": 4.334, "b": 5.476, "c": 4.739}, "sites": [["W", "2a", 0.25, 0.25, 0.1626], ["Ru", "2b", 0.25, 0.75, 0.1683], ["Ru", "4e", 0.25, 0.0001, 0.6669]], "relaxed_in": "r²SCAN", "starting_structure": "a calculated one from the Alexandria database"}, "ground_state": {"method": "r²SCAN", "program": "dft", "energy_above_hull_meV_per_atom": 16, "magnetic_order": "none"}, "notes_on_the_results": {"notes": ["By Löwdin's projections, Ru1's d orbitals hold 7.23 electrons, and dxy + dx²−y² − (dxz + dyz)/2 − dz² is −0.02, with z along the axis of Vzz; Ru2's d orbitals hold 7.24 electrons, and dxy + dx²−y² − (dxz + dyz)/2 − dz² is +0.01, with z along the axis of Vzz. These counts move charge from anions to cations, so they compare only between sites with like neighbours, and to about 0.03 electron. A positive imbalance makes Vzz more positive, but uneven p orbitals, which aren't counted, often outweigh it.", "At W, a coarser mesh of k-points may change the gradient by up to a quarter, or by 0.04 × 10²¹ V/m² where it is small.", "Where the asymmetry is near 1, Vzz's sign and axis say little.", "The remaining notes are on the crystal's structure and ground state.", "The crystal lies 16 meV per atom above another structure of this formula, one from the Materials Project in space group P6_3/mmc."]}, "run_times": {"this_property": ["r²SCAN single point with electric field gradients, 2 runs (8 atoms): 10 s (1,728 k-points) and 18 s (3,432 k-points) on 16 vCPUs (AMD EPYC).", "r²SCAN single point (8 atoms, 784 k-points): 18 s on 4 vCPUs (AMD EPYC).", "Together these used 8.7 vCPU-minutes."]}}